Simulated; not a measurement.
{"formula": "La2Pd4Ge3Sb", "space_group": "P-4m2", "property": "electric field gradients and quadrupole couplings", "method": {"name": "r²SCAN", "program": "our DFT code", "known_error": "In our tests on 74 crystals, 83 quadrupole couplings of various elements lay typically 10% from the measured ones, and within 25% four times in five, though small ones can be far off."}, "notes": ["The gradients are for atoms at rest. Vzz is the tensor's principal value of largest size. A coupling is the size of eQVzz/h, for the isotope's tabulated quadrupole moment Q (Stone, IAEA, INDC(NDS)-0833, 2021). A site's number counts its element's sites in the structure's order.", "Spin–orbit coupling is left out, which can move the gradients at and beside Sb. In our tests it moved some heavy elements' by next to nothing, and Bi's in Bi₂Se₃ by over half."], "caution": "Some of these results are doubtful; see the notes after them.", "values": {"sites": {"La": {"Vzz_1e21_V_per_m2": 3.88, "asymmetry": 0.29, "isotope": "139La", "quadrupole_coupling_size_MHz": 19.3, "highest_NQR_line_MHz": 4.1}, "Pd1": {"Vzz_1e21_V_per_m2": 1.7, "asymmetry": 0.0, "isotope": "105Pd", "quadrupole_coupling_size_MHz": 27.2, "highest_NQR_line_MHz": 8.15}, "Pd2": {"Vzz_1e21_V_per_m2": 1.36, "asymmetry": 0.0, "isotope": "105Pd", "quadrupole_coupling_size_MHz": 21.7, "highest_NQR_line_MHz": 6.5}, "Pd3": {"Vzz_1e21_V_per_m2": -1.52, "asymmetry": 0.96, "isotope": "105Pd", "quadrupole_coupling_size_MHz": 24.2, "highest_NQR_line_MHz": 6.44}, "Ge1": {"Vzz_1e21_V_per_m2": -11.9, "asymmetry": 0.0, "isotope": "73Ge", "quadrupole_coupling_size_MHz": 56.6, "highest_NQR_line_MHz": 9.44}, "Ge2": {"Vzz_1e21_V_per_m2": 0.35, "asymmetry": 0.84, "isotope": "73Ge", "quadrupole_coupling_size_MHz": 1.64, "highest_NQR_line_MHz": 0.256}, "Sb": {"Vzz_1e21_V_per_m2": -17.3, "asymmetry": 0.0, "Vzz_axis": "along c", "isotope": "121Sb", "quadrupole_coupling_size_MHz": 227, "highest_NQR_line_MHz": 68.2}}}, "structure": {"cell": {"a": 4.436, "c": 10.359}, "sites": [["La", "2g", 0, 0.5, 0.2402], ["Pd", "1a", 0, 0, 0], ["Pd", "1b", 0.5, 0.5, 0], ["Pd", "2g", 0, 0.5, 0.6383], ["Ge", "1c", 0.5, 0.5, 0.5], ["Ge", "2g", 0, 0.5, 0.8776], ["Sb", "1d", 0, 0, 0.5]], "relaxed_in": "r²SCAN", "starting_structure": "a calculated one from the Alexandria database"}, "ground_state": {"method": "r²SCAN", "program": "our DFT code", "energy_above_hull_meV_per_atom": 51, "magnetic_order": "none"}, "notes_on_the_results": {"notes": ["By Löwdin's projections, Sb's p orbital along the axis of Vzz holds 1.26 electrons, and the two across it 1.06 each on average. These counts move charge from anions to cations, so they compare only between sites with like neighbours, and to about 0.03 electron. In our tests such counts followed large changes of a gradient, but not always those of about 10%.", "The gradient at Pd1, Pd2 and Pd3 is what is left of large parts that cancel. In our repeats of gradients over 0.3 × 10²¹ V/m² that passed our other checks, our DFT code's and VASP's sizes differed by over a quarter at 3 of 36 sites of Pd and 12 of 55 of Pt.", "At La, Pd1, Pd2, Pd3, Ge1 and Ge2, a coarser mesh of k-points may change the gradient by up to a quarter, or by 0.04 × 10²¹ V/m² where it is small.", "Where the asymmetry is near 1, Vzz's sign and axis say little."]}, "run_times": {"this_property": ["Our DFT code, r²SCAN single point with electric field gradients, 2 runs (10 atoms): 19 s (968 k-points) and 31 s (1,960 k-points) on 16 vCPUs (AMD EPYC).", "Our DFT code, r²SCAN single point (10 atoms, 432 k-points): 55 s on 4 vCPUs (AMD EPYC).", "Together these used 17 vCPU-minutes."]}}